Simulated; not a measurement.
{"formula": "EuZnAsH", "space_group": "P3m1", "property": "refractive index and optical absorption", "method": {"name": "r²SCAN by independent particles, moved to HSE06's gap, without excitons, local fields, phonons or spin–orbit coupling", "program": "dft", "known_error": "We have no test on magnets, and in our tests on 54 other crystals with direct gaps over 1.2 eV, it missed the refractive index measured below the gap by 3% on average."}, "notes": ["The onsets share the error of HSE06's gap. In our tests on three rock-salt chalcogenides of divalent europium, HSE06's gap was 1 to 1.5 eV narrower than the measured one, and we have no test on its other compounds.", "The remaining notes are on the crystal's structure and ground state.", "r²SCAN can make the volume of a compound of divalent Eu 5% too small.", "r²SCAN puts europium's filled 4f states too high, so the real gap may be much wider than r²SCAN's.", "r²SCAN can choose the wrong magnetic order, or give one to a crystal that really has none."], "caution": "Some of these results are doubtful; see the notes after them.", "structure": {"cell": {"a": 4.176, "c": 4.646}, "sites": [["Eu", "1a", 0, 0, 0], ["Zn", "1b", "1/3", "2/3", 0.4467], ["As", "1c", "2/3", "1/3", 0.5559], ["H", "1b", "1/3", "2/3", 0.0747]], "relaxed_in": "r²SCAN", "starting_structure": "a guess, made by putting other elements into another crystal's structure, and relaxing or resizing it with learned potentials"}, "values": {"refractive_index_at_long_wavelengths": 3.25, "electronic_permittivity": 10.6, "refractive_index_at_589_nm": 3.83, "refractive_index_at_589_nm_by_polarisation": {"across c": 3.9, "along c": 3.7}, "birefringence_at_long_wavelengths": 0.192, "birefringence_at_589_nm": 0.196, "abbe_number": null, "onset_of_direct_absorption_at_1_per_μm_eV": 1.61, "onset_above_band_gap_eV": 0.57, "onset_of_direct_absorption_at_10_per_μm_eV": 1.8, "direct_absorption_at_589_nm_per_μm": 32, "efficiency_of_an_ideal_solar_cell_0.5_μm_thick_by_direct_absorption_percent": 18.3}, "ground_state": {"method": "r²SCAN", "program": "dft", "energy_above_hull_meV_per_atom": 0, "magnetic_order": "ferromagnetic"}, "notes_on_the_results": {"notes": ["Every transition is moved up by 1.03 eV, which makes the least direct gap 1.38 eV, as in HSE06. The band gap in HSE06 is 1.04 eV, and without phonons nothing is absorbed between the two.", "The transition across r²SCAN's least direct gap, at A, is weak: its Kane energy 2|p|²/m is 0.08 eV, as a mean over polarisations (0.00 across c and 0.23 along c). The first transition at that point whose mean Kane energy is 1 eV or more lies 0.72 eV higher.", "Some polarisation reaches 1 per μm at 1.56 eV, and at 1.66 eV all of them do, a spread of 0.10 eV. By axis, it is first reached at 1.66 eV across c and 1.56 eV along c.", "Up to 8 eV, the mean ε₂, smoothed by 0.1 eV, has peaks of 10 at 2.1 eV and 17 at 4.7 eV.", "Light of 589 nm lies above the direct gap, so the index there is the real part of a complex one, which we haven't tested and which can change fast with the wavelength. The mean index doesn't rise from 656 nm to 486, where it is 4.22 and 2.77, so it has no Abbe number.", "Sunlight (AM1.5G) offers 46.1 mA/cm² above the band gap of 1.04 eV, of which a film 500 nm thick on a mirror, with no reflection at its front, absorbs 27.0 by direct transitions. With only the radiative loss of a perfect absorber with that gap, a film's efficiency would be 18.3%. With so indirect a gap a real film also absorbs with a phonon's help, as silicon does, and could be far more efficient. That is as uncertain as the absorption near the edge.", "The shift exceeds the gap that it corrects, so the strength of the absorption near the edge is uncertain. Where that absorption is strong, the index is uncertain too, even at long wavelengths. In a magnet one shift for all transitions is crude, and those within an ion's own shell, which colour many such crystals, are missing. r²SCAN misplaces the f levels of Eu, so the transitions from or to them are unreliable.", "The remaining notes are on the crystal's structure and ground state.", "The gap depends on the magnetic order: on the k-points of the final runs in r²SCAN, an order with opposed spins at +7.4 meV per Eu has a gap about 0.3 eV wider than the given order's."]}, "run_times": {"this_property": ["HSE06 single point with band energies (4 atoms, 5×5×5 k-mesh, bands at 9 k-points, spin-polarised): 27 s on 16 vCPUs (Intel Xeon).", "r²SCAN single point with independent-particle optics (4 atoms, 600 k-points, 53 bands, k·p interpolation between the k-points, spin-polarised): 76 s on 4 vCPUs (Intel Xeon).", "r²SCAN single point with independent-particle optics (4 atoms, 600 k-points, 1 k-point for the optics, 18 empty bands, spin-polarised): 72 s on 4 vCPUs (Intel Xeon).", "Together these used 17 vCPU-minutes."]}}